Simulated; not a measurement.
{"formula": "LaHfNi4Al2", "space_group": "P-6m2", "property": "optical response and colour of a metal", "method": {"name": "r²SCAN", "program": "dft", "known_error": "In our tests on 21 metals, its reflectance near 633 nm missed the measured one by 4 percentage points in the median, but by 19 to 28 in copper, TiN and AuAl₂, and in an earlier test by 38 in VN."}, "notes": ["The spectrum is that of independent particles, without local fields or spin–orbit coupling. The free electrons' damping isn't calculated, but taken as 0.1 eV. The transitions between bands are smeared by 0.1 eV, and their lifetimes, which would smooth peaks and dips, are left out.", "A reflectance is a flat surface's at normal incidence, and the colour is that of its mirror reflection in daylight. They and ε are means over polarisations. The film is free-standing and has that mean ε, and the sunlight is AM1.5G. The sphere is far smaller than the wavelength, and a value for a range is a mean over photon energy.", "r²SCAN misplaces the f levels of La, so the transitions from or to them are unreliable.", "The lowest plasmon is taken as the first energy at which ε₁ rises through zero with an ε₂ under 2, or under 5 if that zero is sharp. The strongest peak of energy loss can lie far higher. Over 8 eV ε₁ often grazes zero, so the plasmon can be many eV wide, and another zero could have counted. Its energy hasn't been tested against measurement."], "structure": {"cell": {"a": 4.126, "c": 8.782}, "sites": [["La", "1a", 0, 0, 0], ["Hf", "1d", "1/3", "2/3", 0.5], ["Ni", "2g", 0, 0, 0.3464], ["Ni", "2h", "1/3", "2/3", 0.2119], ["Al", "2i", "2/3", "1/3", 0.2814]], "relaxed_in": "r²SCAN", "starting_structure": "a calculated one from the Open Quantum Materials Database"}, "values": {"unscreened_plasma_energy_of_free_electrons_eV": 3.92, "least_unscreened_plasma_energy_over_polarisations_eV": 2.18, "polarisation_of_plasmon_and_onset": "across c", "lowest_plasmon_eV": 13.88, "interband_onset_eV": null, "reflectance_percent": {"450 nm": 47, "550 nm": 53, "633 nm": 51, "650 nm": 51}, "permittivity_at_633_nm": {"ε1": 0.11, "ε2": 18}, "interband_ε2": {"0.5 eV": 70, "0.75 eV": 35, "1 eV": 28, "1.25 eV": 20, "1.5 eV": 19, "2 eV": 18, "3 eV": 11, "5 eV": 8.0}, "colour_CIELAB": {"L*": 77, "a*": -1, "b*": 5, "C*": 5}, "sunlight_absorbed_by_an_opaque_piece_percent": 42, "daylight_through_a_10_nm_film_percent": 27, "width_of_hyperbolic_range_eV": 0.0, "absorption_of_a_small_sphere_in_water_um2_per_um3": {"400 to 700 nm": 18, "700 to 1350 nm": 6.6}, "mean_interband_ε2_from_800_to_2500_nm": 31}, "ground_state": {"method": "r²SCAN", "program": "dft", "energy_above_hull_meV_per_atom": 49, "magnetic_order": "none"}, "notes_on_the_results": {"notes": ["The free electrons' plasma energy is 3.92 eV (4.6 across c and 2.2 along c). The plasmon is given for light polarised across c, where the crystal conducts best. That polarisation's ε₁ first rises through zero at 1.88 eV, but with an ε₂ of 15 that is too damped to count as a plasmon. The lowest zero that is sharp, or has little loss, is the plasmon at 13.88 eV.", "For light polarised across c, the ε₂ of the transitions between bands is already over 1 at 0.3 eV, the lowest energy that is looked at, so no onset is given. A clear window, in which it stays under 1 just above the plasmon, is looked for only where the plasmon lies under 5 eV.", "At 633 nm, by axis, ε is 0.56 + 16i across c and −0.79 + 21i along c. Depending on the polarisation, it reflects 49% across c and 55% along c, a contrast of 6 points.", "The absorption of a small sphere of it in water has no strong, clear peak between 0.5 and 5 eV, but rises to 58 μm² per μm³ by 5 eV. The sphere's plasmon needs ε₁ near −3.5 and a small ε₂.", "From 0.3 eV, the lowest energy that is looked at, to 1.63 eV, ε₁ is negative for one polarisation and positive for another, and that is the widest of several such stretches. But to count as hyperbolic it has to be larger in size than ε₂ in both, and no such range is 0.05 eV wide. Within that stretch it comes nearest at 0.51 eV, where ε is −109 + 89i across c and 23 + 61i along c."]}, "run_times": {"this_property": ["r²SCAN single point with independent-particle optics (8 atoms, 605 k-points, 136 bands, k·p interpolation between the k-points): 89 s on 4 vCPUs (AMD EPYC)."]}}